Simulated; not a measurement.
{"formula": "SrPd2As2", "space_group": "P4/mmm", "property": "orbital make-up of the electronic states", "method": {"name": "r²SCAN, with Löwdin's projections of the states", "program": "our DFT code", "known_error": "In our tests on 61 crystals, our DFT code and VASP agreed within 0.05 eV on a centre and 1 point on a share nine times in ten, but another choice of orbitals often changes a share by 10 to 60% of itself, and typically moves a centre by 0.1 eV, or by 0.3 for an early metal's d and 0.7 for a metal's p."}, "notes": ["Our DFT code projects the states on free atoms' orbitals, made orthogonal by Löwdin's method, and our own script averages over energy, so counts and shares are approximate.", "A shell's centre is the mean energy of the middle 80% of its filled states, over all its element's atoms, and its marks are the means around their 10% and 90% points. Its count includes its share of the bonds, so a formally empty shell has one too.", "Energies are from the Fermi level, and states are counted down to −12 eV, or −17 for As 4s and As 4p. A shell may have gaps between its marks, so its centre is a mean and needn't be a level. Weight in a distant band can pull a mark far out, and the centre too.", "Densities of states are of both spins, and are converged to about 5%, except beside narrow peaks and in dips. Those at the Fermi level are averaged over about 0.1 eV, so beside a steep edge they take in its tail.", "The rest of the states lies in shells that aren't named, such as most elements' outer s, or in no orbital, as between the atoms. Most metals' empty p shells aren't projected on, so their neighbours' counts and shares take in part of that weight.", "The empty d shell of Sr is projected on for the shares, and not for the counts.", "The d shell of Sr is wide enough to take in part of the neighbours' states, so its weight at the Fermi level can be too high."], "structure": {"cell": {"a": 4.293, "c": 5.492}, "sites": [["Sr", "1a", 0, 0, 0], ["Pd", "2e", 0, 0.5, 0.5], ["As", "2h", 0.5, 0.5, 0.244]], "relaxed_in": "r²SCAN", "starting_structure": "a calculated one from the Alexandria database"}, "values": {"filled_shells": {"Pd 4d": {"electrons_per_atom": 9.3, "centre_eV": -2.96, "lower_mark_eV": -4.8, "upper_mark_eV": -1.3}, "As 4s": {"electrons_per_atom": 1.7, "centre_eV": -11.4, "lower_mark_eV": -13.1, "upper_mark_eV": -5.3}, "As 4p": {"electrons_per_atom": 3.8, "centre_eV": -3.73, "lower_mark_eV": -6.5, "upper_mark_eV": -0.8}}, "states_at_the_fermi_level_per_eV_per_atom": 0.26, "mean_states_per_eV_per_atom_in_ranges_from_the_fermi_level": {"−1.5 to 0 eV": 0.53, "−0.3 to 0 eV": 0.35, "0 to 0.3 eV": 0.26, "0 to 1.5 eV": 0.27}, "shares_at_the_fermi_level_percent": {"As 4p": 42, "Pd 4d": 30, "Sr 4d": 13, "As 4s": 8, "the rest": 6}, "states_at_the_fermi_level_per_eV_per_atom_of_its_element": {"Sr 4d": 0.17, "Pd 4d": 0.2, "As 4s": 0.052, "As 4p": 0.27}}, "ground_state": {"method": "r²SCAN", "program": "our DFT code", "energy_above_hull_meV_per_atom": 18, "magnetic_order": "none"}, "notes_on_the_results": {"notes": ["Within 1.5 eV of the Fermi level the density of states, per eV and atom and averaged over about 0.1 eV, is highest (0.79) at −0.40 eV. It stays above half of that from −1.18 to −0.18 eV. Within 1.5 eV of the Fermi level it is lowest (0.26) at +0.80 eV.", "The remaining notes are on the crystal's structure and ground state.", "Another structure of this formula, one from the Materials Project in space group I4/mmm, lies 17 meV per atom below the crystal."]}, "run_times": {"this_property": ["Our DFT code, r²SCAN single point with density of states, 2 runs (5 atoms, 448 k-points, 2,700-point k-mesh for the density of states): 16 to 31 s each on 4 vCPUs.", "Of these, the runs added for the analysis of the shells (methods run: r²SCAN) used 64 vCPU-seconds.", "Of these, the runs added for the analysis of the Fermi level (methods run: r²SCAN) used 2.1 vCPU-minutes.", "A calculation may also rest on runs that weren't added for it."]}}